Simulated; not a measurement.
{"formula": "Ir3Ge7", "space_group": "Im-3m", "property": "pair of antisites", "of": {"defect": "Ge and Ir on each other's sites", "charge": 0}, "method": {"name": "r²SCAN supercell, relaxed in a fixed cell", "program": "dft", "known_error": "It wasn't checked against measurement; in seven tests a larger cell changed it by up to 0.34 eV, and may change it by more where the two atoms aren't neighbours or leave their sites."}, "notes": ["Two nearby atoms of unlike elements, from among Ge and Ir, were exchanged in a supercell of 80 atoms that repeats every 12.3 Å, and all atoms were relaxed in the fixed cell.", "An element's sites are numbered in the order in which the structure lists them.", "The values leave out spin–orbit coupling."], "structure": {"cell": {"a": 8.704}, "sites": [["Ir", "12e", 0.3398, 0, 0], ["Ge", "12d", 0.25, 0, 0.5], ["Ge", "16f", 0.1673, 0.1673, 0.1673]], "relaxed_in": "r²SCAN", "starting_structure": "a calculated one from the Materials Project"}, "values": {"energy_to_exchange_two_nearby_atoms_eV": 3.03}, "ground_state": {"method": "r²SCAN", "program": "dft", "energy_above_hull_meV_per_atom": 10, "magnetic_order": "none"}, "notes_on_the_results": {"notes": ["The cheapest pair is Ge2–Ir (2.55 Å), whose exchange takes 3.03 eV.", "The mean distance to the atoms that were nearest to each site goes from 2.53 to 2.76 Å with Ir on Ge2's site (2 Ge and 2 Ir, which end at 2.44 to 3.03 Å) and from 2.59 to 2.71 Å with Ge on Ir's site (2 Ir and 7 Ge, which end at 2.42 to 3.15 Å). The distances that shorten by 0.4 Å or more, to under 3.6 Å, are 2 Ge–Ir from 3.32 to 2.57 Å, 2 Ge–Ge from 3.32 to 2.85 Å and 1 Ge–Ge from 4.10 to 3.45 Å. Besides, 2 Ge and 1 Ir move by 0.7 to 0.9 Å.", "A learned potential (PET-OMat) gave DFT its first guesses, and found no other low minimum by pushing the atoms around this pair, leaving aside any in which it goes back. Also relaxed: Ge1–Ir (2.58 Å), 1.02 eV higher. That comparison is only on the relaxation's coarser k-points.", "The remaining notes are on the crystal's structure and ground state.", "Spin–orbit coupling takes the ground state's density of states at the Fermi level from 0.07 to 0.13 per eV per atom."]}, "run_times": {"this_property": ["The learned potential PET-OMat, relaxations of a supercell with an antisite pair (80 atoms, 2 defect positions): 36 s on 16 vCPUs (AMD EPYC).", "r²SCAN relaxation in a fixed cell, 3 runs (80 atoms, 16 k-points): from 2.0 min (5 steps) to 4.4 min (8 steps) on 16 vCPUs (AMD EPYC), summing to 8.5 min.", "r²SCAN single point, 5 runs (80 atoms): from 2.1 min (16 k-points, spin-polarised) to 6.9 min (5×5×5 k-mesh) on 16 vCPUs (AMD EPYC), summing to 18 min.", "r²SCAN single point, 2 runs (20 atoms): 18 s (500 k-points) and 20 s (4×4×4 k-mesh) on 4 vCPUs.", "Together these used 7.3 vCPU-hours.", "Its runs, timed or not, include those on the perfect crystal."]}}